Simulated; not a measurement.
{"formula": "MgS", "space_group": "R3m", "property": "point defect", "of": {"defect": "S vacancy", "site": ["S", "3a", 0, 0, 0.306]}, "method": {"name": "r²SCAN supercell at one k-point, searched from several starting structures in PBEsol, corrected for its size, and set against HSE06's band edges", "program": "VASP 6.6.1, with our DFT code for the band edges and the permittivity, and pydefect 0.10.1 for the correction", "known_error": "Seven anion vacancies' levels were 0.6 eV from measured ones on average; formation energies were 0.5 eV off for Schottky and Frenkel pairs, nearly all in halides, and a like calculation of neutral oxygen vacancies was 0.8 eV off."}, "notes": ["Aligned by the mean electrostatic potential, HSE06's valence-band top lies 0.44 eV below r²SCAN's, and its conduction-band bottom 0.04 eV below r²SCAN's, whose gap is 4.13 eV with the supercell's settings. Unless it is said below, a deep level stays put while those edges move, so its depth changes by that edge's shift.", "The remaining notes are on the crystal's structure and ground state.", "The gap in r²SCAN is typically 20 to 30% too narrow, by our tests."], "structure": {"cell": {"a": 4.019, "c": 29.198}, "sites": [["Mg", "3a", 0, 0, 0], ["Mg", "3a", 0, 0, 0.2217], ["Mg", "3a", 0, 0, 0.4442], ["S", "3a", 0, 0, 0.084], ["S", "3a", 0, 0, 0.306], ["S", "3a", 0, 0, 0.5282]], "relaxed_in": "r²SCAN", "starting_structure": "a calculated one from the Alexandria database"}, "values": {"host_band_gap_eV": 4.53, "stable_charges": [2, 1, 0, -1], "transition_levels": [{"charges": "+2/+1", "above_valence_band_eV": 2.42, "below_conduction_band_eV": 2.12}, {"charges": "+1/0", "above_valence_band_eV": 2.46, "below_conduction_band_eV": 2.07}, {"charges": "0/-1", "above_valence_band_eV": 4.48, "below_conduction_band_eV": 0.05}], "formation_energy_with_fermi_level_at_valence_band_top_eV": {"+2": -3.35, "+1": -0.93, "0": 1.53, "-1": 6.01, "-2": 11.19}, "formation_energy_with_fermi_level_in_mid_gap_eV": 1.18, "growth_for_these_energies": {"favours_the_defect": "most", "chemical_potentials_from_elements_at_0_K_eV": {"S": -3.3}, "in_equilibrium_with": ["elemental Mg"]}, "opposite_growth": {"chemical_potentials_from_elements_at_0_K_eV": {"S": -0.04}, "in_equilibrium_with": ["solid MgS₂ (structure by analogy)"], "adds_to_formation_energy_eV": 3.27}, "unpaired_electrons": {"+2": 0, "+1": 1, "0": 0, "-1": 1}, "capture_of_a_carrier": {"charge_before": 1, "captures": "hole", "zero_phonon_line_eV": 2.42, "relaxation_energy_eV": 1.37, "mean_phonon_energy_meV": 27, "huang_rhys_factor": 51.5, "classical_barrier_to_nonradiative_capture_eV": 0.2, "emission_peak_if_radiative_eV": 1.05, "emission_width_at_300_K_eV": 0.65}}, "ground_state": {"method": "r²SCAN", "program": "our DFT code", "energy_above_hull_meV_per_atom": 26, "magnetic_order": "none"}, "notes_on_the_results": {"notes": ["Charges from +2 to −2 were calculated, in a supercell of 48 atoms whose images lie 10.6 Å apart. There, at one mean-value k-point, away from Γ, VASP relaxed 16 defect structures with PBEsol, and then, with r²SCAN, the best at each charge that the defect held. A relaxation stops, often at its first step in the second functional, once it is predicted to gain under 4 meV more in the first or 8 meV in the second, and that gain is counted. One that runs out of steps may have up to 50 meV left. The size correction (after Kumagai and Oba) uses a static permittivity of 6.2 to 6.5 by axis. Of three sites it is on the one that is lowest at a charge of +2, by 0.01 and 0.30 eV in PBEsol. Its other charges were started only there, and on another site its levels may differ.", "At a charge of +2, one Mg atom nearby moves 1.0 Å away from the site, and then has 4 S at 2.38 to 2.77 Å, while 3 other Mg atoms move 0.6 Å away from the site. At a charge of +1, with one unpaired electron and 59% of the atoms' spin on three Mg and three S, its 4 nearest Mg (at first 2.46 Å away) move by up to 0.9 Å outwards. At a charge of 0, its 4 nearest Mg (at first 2.46 Å away) move about 0.2 Å inwards. At a charge of −1, with one unpaired electron and 55% of the atoms' spin on four Mg and one S, its 4 nearest Mg (at first 2.46 Å away) move about 0.3 Å inwards.", "At a charge of +1 the defect can capture a hole from the valence-band top, which frees 2.42 eV. The atoms then move, by 5.2 amu^½ Å in mass-weighted distance, and give 1.37 eV to phonons, so the emission peaks at 1.05 eV. Of that relaxation, 0.27 eV is the correction for the cell's size, mostly for the ions' polarisation beyond it. The motion and its forces are only those within the cell. By the forces that set off that motion, the phonons' mean energy is 27 meV, and so the Huang–Rhys factor is 51. That makes the band 0.45 eV wide at half its height in the cold, and 0.65 eV at 300 K. The two states' parabolas cross 0.20 eV up, which is the classical barrier to capture without light. Any error in HSE06's gap passes into these energies. Stiff modes rule the phonons' mean energy, so the Huang–Rhys factor is a lower bound. The hole is taken from its band's edge, though by this method it first traps itself in this crystal, by 0.32 eV, which would lower the zero-phonon line by as much. In our tests in GaN, this method's emission peaks were 0.15 to 0.9 eV too low.", "With the Fermi level less than 1.67 eV above the valence-band top its energy is below zero, so it would form until it had pushed the Fermi level back.", "The level (0/−1) lies so near the conduction-band bottom that the charge −1 may not be stable. The charge +1 is stable by only 0.02 eV, which is within this method's error, so it may not be stable at all. Only the nearest neighbours are listed, so longer bonds may be left out. HSE06 often makes so wide a gap too narrow, by a few tenths of an eV or, in the widest, by over 2 eV, so levels may lie further from one edge or both than is given, and one just inside the true gap may be missed. The edges' error also passes into the formation energies of charged states, and of those with a shallow or localised carrier.", "The remaining notes are on the crystal's structure and ground state.", "The crystal lies 26 meV per atom above another structure of this formula, a measured one (COD 9008672) in space group Fm-3m."]}, "run_times": {"this_property": ["Our DFT code, r²SCAN single point (6 atoms, 100 k-points): 4 s on 4 vCPUs (AMD EPYC).", "Our DFT code, HSE06 single point with band energies (6 atoms, 49 k-points, bands at 1 k-point): 17 s on 16 vCPUs (AMD EPYC).", "Our DFT code, r²SCAN single point with band energies (6 atoms, 147 k-points, bands at 4 k-points): 5 s on 4 vCPUs (AMD EPYC).", "Our DFT code, r²SCAN DFPT Γ-point phonons, permittivity and Born charges with their ground state (6 atoms, 100 k-points, further k-points of its own for the field's response): 11 s on 16 vCPUs (AMD EPYC).", "pydefect, finite-size charge corrections, 18 runs: 2 to 3 s each on 4 vCPUs (AMD EPYC), summing to 51 s.", "Its runs, timed or not, include those on the perfect crystal, and any on an element, but not those behind its hull of competing phases."]}}